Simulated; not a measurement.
{"formula": "CuBeCr4Se8", "space_group": "F-43m", "property": "relaxed structure and formation energy", "method": {"name": "r²SCAN", "program": "dft", "known_error": "On magnetic metals in our tests, it missed measured formation enthalpies by 0.08 eV per atom and volumes by 2% on average. Its competing phases and elements may have used any of our builds. Put on one zero, their energies agreed within 0.13 meV per atom in nine of ten, but about one magnetic run in fifty ended in another state."}, "notes": ["A learned potential took the relaxation's first steps, and DFT finished it. No distortion of lower symmetry was looked for, except any that an order of spins or orbitals brings, so the crystal may be unstable against one.", "The hull is built from a list of measured and predicted phases of these elements, in the same method. Most of those were relaxed by a learned potential and then loosely by DFT, which in a few left the potential's cell as it was.", "In our tests the cohesive energies of 22 transition metals missed by 0.4 eV per atom on average, and a compound carries its elements' errors in proportion.", "The states at the Fermi level are averaged over about 0.1 eV.", "A label such as Se1 counts that element's sites, in the structure's order.", "Our list of phases has no other structure of this formula, so none was compared.", "Without a U, r²SCAN can turn an insulating sulfide or selenide with moments into a metal, as r²SCAN did GaV₄S₈ in our tests, though most such metals had no gap in HSE06 either.", "r²SCAN can give a metal moments that are too large, or that the real one lacks, and can choose the wrong order."], "values": {"formation_energy_eV_per_atom": -0.778, "energy_above_hull_meV_per_atom": 9, "cohesive_energy_eV_per_atom": 3.77, "band_gap_eV": 0.0, "states_at_fermi_level_per_eV_per_atom": 0.4, "unenhanced_sommerfeld_coefficient_mJ_per_K2_per_mol_of_atoms": 0.94, "density_g_per_cm3": 5.52, "volume_Å3_per_atom": 19.6, "magnetic_order": "ferromagnetic", "kind_of_order_is_decided_in_this_method": true, "net_moment_μB_per_formula_unit": 11.16, "dimensions_of_bonding": 3, "is_polar": false, "nearest_neighbours_Å": {"Be–Se": 2.29, "Cu–Se": 2.36, "Cr–Se": 2.5}, "neighbours": {"Cu": "4 Se at 2.36 Å [CuSe₄ tetrahedron]", "Be": "4 Se at 2.29 Å [BeSe₄ tetrahedron]", "Cr": "6 Se (3 at 2.50 and 3 at 2.55 Å) [CrSe₆ octahedron]", "Se1": "1 Be at 2.29 Å and 3 Cr at 2.55 Å", "Se2": "1 Cu at 2.36 Å and 3 Cr at 2.50 Å"}, "shortest_distances_of_other_pairs_Å": {"Cr–Cr": 3.63}, "lowest_mixture_of_other_formulas": [{"formula": "CuCr2Se4", "space_group": "Fd-3m", "share_of_atoms": 0.5, "formation_energy_eV_per_atom": -0.709, "structure_is_from": "the Materials Project"}, {"formula": "Cr2Se3", "space_group": "R-3", "share_of_atoms": 0.357, "formation_energy_eV_per_atom": -0.834, "structure_is_from": "the Materials Project"}, {"formula": "BeSe", "space_group": "F-43m", "share_of_atoms": 0.143, "formation_energy_eV_per_atom": -0.939, "structure_is_from": "the Materials Project"}], "energy_above_that_mixture_meV_per_atom": 9}, "structure": {"cell": {"a": 10.316}, "sites": [["Cu", "4a", 0, 0, 0], ["Be", "4c", 0.25, 0.25, 0.25], ["Cr", "16e", 0.6256, 0.6256, 0.6256], ["Se", "16e", 0.3783, 0.3783, 0.3783], ["Se", "16e", 0.8679, 0.8679, 0.8679]], "relaxed_in": "r²SCAN", "before_relaxation": {"source": "a guess, made by putting other elements into another crystal's structure, and relaxing or resizing it with learned potentials", "space_group": "F-43m", "cell": {"a": 10.348}, "sites": [["Cu", "4a", 0, 0, 0], ["Be", "4c", 0.25, 0.25, 0.25], ["Cr", "16e", 0.6259, 0.6259, 0.6259], ["Se", "16e", 0.3781, 0.3781, 0.3781], ["Se", "16e", 0.8679, 0.8679, 0.8679]]}}, "notes_on_the_results": {"notes": ["Through its 4 Se, Cu shares corners with 12 Cr. Through its 4 Se, Be shares corners with 12 Cr. Through its 6 Se, Cr shares edges with 6 Cr, and corners with 3 Cu and 3 Be.", "The formation energy is relative to fcc Cu, hcp Be, antiferromagnetic bcc Cr and trigonal Se.", "The relaxed crystal is itself among the listed phases, one built by analogy with a form of CuZnCr₄Se₈.", "Its Fermi level lies about 0.3 eV below a gap of about 0.7 eV, with 1 hole between them for every 14 atoms."]}, "run_times": {"relaxation_and_ground_state": ["The learned potential PET-OMat, first guess at the structure, which DFT may not use (14 atoms): 8 s on 4 vCPUs (AMD EPYC).", "r²SCAN single point, 4 runs (14 atoms): from 16 s (6×6×6 k-mesh, light settings) to 46 s (7×7×7 k-mesh, spin-polarised) on 4 vCPUs (Intel Xeon), summing to 1.9 min.", "r²SCAN single point, 8 runs (spin-polarised): from 21 s (14 atoms, 6×6×6 k-mesh, light settings) to 72 s (28 atoms, 256 k-points) on 16 vCPUs (Intel Xeon), summing to 5.0 min.", "r²SCAN relaxation, 3 runs (spin-polarised, 5 steps): from 11 s (14 atoms, 5×5×5 k-mesh) to 78 s (28 atoms, 72 k-points) on 16 vCPUs, summing to 2.4 min.", "r²SCAN single point with band energies, 2 runs (14 atoms, 8×8×8 k-mesh, spin-polarised): 21 s (bands at 2 k-points) and 29 s (bands at 47 k-points) on 16 vCPUs (Intel Xeon).", "Together these used 2.3 vCPU-hours."]}}